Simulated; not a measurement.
{"formula": "Li2SnTeO6", "space_group": "Pnn2", "property": "refractive index and optical absorption", "method": {"name": "r²SCAN by independent particles, moved to HSE06's gap, without excitons, local fields, phonons or spin–orbit coupling", "program": "dft", "known_error": "In our tests on 54 crystals with direct gaps over 1.2 eV, it missed the refractive index measured below the gap by 3% on average, while Abbe numbers were about a quarter too high, and absorption near the edge was often only half the measured."}, "notes": ["If p, d or f levels of Te form a band edge, spin–orbit coupling mixes them, which can brighten a weak or forbidden transition, though not one that parity forbids, and can shrink the spread between polarisations.", "The remaining notes are on the crystal's structure and ground state.", "The gap in r²SCAN is typically 20 to 30% too narrow, by our tests."], "caution": "The crystal's structure or ground state is in some doubt; see the notes after the results.", "structure": {"cell": {"a": 4.915, "b": 5.208, "c": 8.541}, "sites": [["Li", "2a", 0, 0, 0], ["Li", "2b", 0, 0.5, 0.3814], ["Sn", "2a", 0, 0, 0.5929], ["Te", "2b", 0, 0.5, 0.7837], ["O", "4c", 0.208, 0.1886, 0.7765], ["O", "4c", 0.2069, 0.6615, 0.6152], ["O", "4c", 0.266, 0.1601, 0.4362]], "relaxed_in": "r²SCAN", "starting_structure": "a measured one from the Crystallography Open Database"}, "values": {"refractive_index_at_long_wavelengths": 1.84, "electronic_permittivity": 3.39, "refractive_index_at_589_nm": 1.87, "refractive_index_at_589_nm_by_polarisation": {"along a": 1.83, "along b": 1.9, "along c": 1.87}, "birefringence_at_long_wavelengths": 0.075, "birefringence_at_589_nm": 0.078, "abbe_number": 42, "onset_of_direct_absorption_at_1_per_μm_eV": 4.85, "onset_above_band_gap_eV": 0.64, "onset_of_direct_absorption_at_10_per_μm_eV": 5.48, "direct_absorption_at_589_nm_per_μm": 0, "efficiency_of_an_ideal_solar_cell_0.5_μm_thick_by_direct_absorption_percent": 0.0}, "ground_state": {"method": "r²SCAN", "program": "dft", "energy_above_hull_meV_per_atom": 0, "magnetic_order": "none"}, "notes_on_the_results": {"notes": ["Every transition is moved up by 1.12 eV, which makes the least direct gap 4.21 eV, as in HSE06. That is also its band gap.", "The transition across r²SCAN's least direct gap, at Γ, is forbidden or nearly so: its Kane energy 2|p|²/m is under 0.01 eV. The first transition at that point whose mean Kane energy is 1 eV or more lies 0.72 eV higher.", "Direct absorption that is under 1 per μm, but can still matter in a thick piece, begins at the least direct gap of 4.21 eV.", "Some polarisation reaches 1 per μm at 4.74 eV, and at 4.98 eV all of them do, a spread of 0.24 eV. By axis, it is first reached at 4.74 eV along a, 4.81 eV along b and 4.98 eV along c.", "Up to 11 eV, the mean ε₂, smoothed, has peaks of 2.0 at 6.8 eV and 5.6 at 10.5 eV.", "The onsets share the error of HSE06's gap. In our tests on crystals other than halides to which it gave 4 to 6 eV, HSE06 missed 14 measured band gaps by 0.4 eV on average, nearly always too narrow, and 28 edges of absorption by as much, either way.", "The remaining notes are on the crystal's structure and ground state.", "The crystal's relaxation moved far from the starting structure."]}, "run_times": {"this_property": ["HSE06 single point with band energies (20 atoms, 24 k-points, bands at 5 k-points): 23 s on 16 vCPUs (AMD EPYC).", "r²SCAN single point with independent-particle optics, 2 runs (20 atoms, 72 k-points): 27 s (1 k-point for the optics, 30 empty bands) and 5.1 min (52 empty bands) on 4 vCPUs (AMD EPYC).", "Together these used 28 vCPU-minutes."]}}